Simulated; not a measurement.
{"formula": "Ce2ZrTiN5", "space_group": "Cmc2_1", "property": "relaxed structure and formation energy", "method": {"name": "r²SCAN", "program": "dft", "known_error": "On compounds other than oxides and halides in our tests, it missed measured formation enthalpies by 0.06 eV per atom and volumes by 1.6% on average. Its competing phases and elements may have used any of our builds. Put on one zero, their energies agreed within 0.13 meV per atom in nine of ten, but about one magnetic run in fifty ended in another state."}, "notes": ["A learned potential took the relaxation's first steps, and DFT finished it. No distortion of lower symmetry was looked for, except any that an order of spins or orbitals brings, so the crystal may be unstable against one.", "The hull is built from a list of measured and predicted phases of these elements, in the same method. Most of those were relaxed by a learned potential and then loosely by DFT, which in a few left the potential's cell as it was.", "In our tests the cohesive energies of 22 transition metals missed by 0.4 eV per atom on average, and a compound carries its elements' errors in proportion.", "The states at the Fermi level are averaged over about 0.1 eV.", "A label such as Ce1 counts that element's sites, in the structure's order.", "The formation energy is relative to fcc Ce, ω-Zr (lower in r²SCAN than its usual form), ω-Ti (lower in r²SCAN than its usual form) and N₂ molecules.", "Our list of phases has no other structure of this formula, so none was compared.", "r²SCAN leaves the 4f electron of trivalent Ce at the Fermi level, which can make an insulator a metal. A partly filled 4f shell has several states in r²SCAN, and a calculation can end in one that is up to 0.1 eV per atom above the lowest.", "r²SCAN can give a metal moments that are too large, or that the real one lacks, and can choose the wrong order.", "The moment on Ce is the spin alone, without the orbital moment, which opposes the spin and is usually larger."], "caution": "Some of these results are doubtful; see the notes after them.", "structure": {"cell": {"a": 3.383, "b": 13.527, "c": 10.456}, "sites": [["Ce", "4a", 0, 0.1122, 0], ["Ce", "4a", 0, 0.1392, 0.4089], ["Zr", "4a", 0, 0.2153, 0.692], ["Ti", "4a", 0, 0.4827, 0.224], ["N", "4a", 0, 0.0532, 0.6459], ["N", "4a", 0, 0.2804, 0.0381], ["N", "4a", 0, 0.3085, 0.3181], ["N", "4a", 0, 0.375, 0.6825], ["N", "4a", 0, 0.4938, 0.9044]], "relaxed_in": "r²SCAN", "before_relaxation": {"source": "a calculated one from the Alexandria database", "space_group": "Cmc2_1", "cell": {"a": 3.391, "b": 13.551, "c": 10.39}, "sites": [["Ce", "4a", 0, 0.1137, 0], ["Ce", "4a", 0, 0.139, 0.4083], ["Zr", "4a", 0, 0.215, 0.6924], ["Ti", "4a", 0, 0.482, 0.2253], ["N", "4a", 0, 0.0517, 0.6444], ["N", "4a", 0, 0.2814, 0.0402], ["N", "4a", 0, 0.3118, 0.326], ["N", "4a", 0, 0.3743, 0.6876], ["N", "4a", 0, 0.4932, 0.9087]]}}, "values": {"formation_energy_eV_per_atom": -1.726, "energy_above_hull_meV_per_atom": 36, "cohesive_energy_eV_per_atom": 6.42, "band_gap_eV": 0.0, "states_at_fermi_level_per_eV_per_atom": 0.5, "unenhanced_sommerfeld_coefficient_mJ_per_K2_per_mol_of_atoms": 1.18, "density_g_per_cm3": 6.79, "volume_Å3_per_atom": 13.29, "magnetic_order": "antiferromagnetic", "kind_of_order_is_decided_in_this_method": false, "net_moment_μB_per_formula_unit": 0.0, "dimensions_of_bonding": 3, "is_polar": true, "nearest_neighbours_Å": {"Ti–N": 1.91, "Zr–N": 2.16, "Ce–N": 2.31}, "neighbours": {"Ce1": "8 N at 2.31 to 2.76 Å, 4 Ti (2 at 3.38 and 2 at 3.58 Å), 5 Ce (2 at 3.38, 1 at 3.53 and 2 at 3.88 Å) and 3 Zr at 3.51 Å", "Ce2": "8 N at 2.42 to 2.92 Å, 3 Zr (1 at 3.13 and 2 at 3.45 Å), 2 Ti at 3.33 Å and 5 Ce (2 at 3.38, 1 at 3.53 and 2 at 3.88 Å)", "Zr": "6 N at 2.16 to 2.34 Å, 6 Ce (1 at 3.13, 2 at 3.45 and 3 at 3.51 Å), 2 Ti at 3.19 Å and 2 Zr at 3.38 Å [ZrN₆ octahedron, angles 82 to 102°]", "Ti": "5 N (4 at 1.91 to 1.97 and 1 at 2.55 Å), 2 Zr at 3.19 Å, 6 Ce (2 at 3.33, 2 at 3.38 and 2 at 3.58 Å) and 2 Ti at 3.38 Å", "N1": "2 Ti at 1.94 Å (121° apart), 1 Zr at 2.25 Å and 2 Ce at 2.71 and 2.74 Å", "N2": "3 Ce (1 at 2.31 and 2 at 2.42 Å) and 2 Zr at 2.34 Å", "N3": "2 Zr at 2.17 Å (102° apart), 3 Ce (1 at 2.48 and 2 at 2.76 Å) and 1 Ti at 2.55 Å", "N4": "1 Ti at 1.97 Å, 1 Zr at 2.16 Å (Ti–N–Zr 165°) and 4 Ce (2 at 2.56 and 2 at 2.92 Å)", "N5": "1 Ti at 1.91 Å and 4 Ce (2 at 2.47 and 2 at 2.53 Å)"}, "lowest_mixture_of_other_formulas": [{"formula": "Ce3Ti2N6", "space_group": "I4/mmm", "share_of_atoms": 0.611, "formation_energy_eV_per_atom": -1.763, "structure_is_from": "Alexandria"}, {"formula": "CeZr2N4", "space_group": "Cmcm", "share_of_atoms": 0.389, "formation_energy_eV_per_atom": -1.76, "structure_is_from": "Alexandria"}], "energy_above_that_mixture_meV_per_atom": 36}, "notes_on_the_results": {"notes": ["Through its 8 N, Ce1 shares faces with 3 Ce, edges with 3 Ce, 3 Zr and 4 Ti, and corners with 4 Ce and 3 Zr. Through its 8 N, Ce2 shares faces with 3 Ce and 1 Zr, edges with 3 Ce, 2 Zr and 2 Ti, and corners with 4 Ce, 2 Zr and 3 Ti. Through its 6 N, Zr shares a face with 1 Ce, edges with 5 Ce, 2 Zr and 2 Ti, and corners with 5 Ce and 1 Ti. Through its 5 N, Ti shares edges with 6 Ce and 2 Zr, and corners with 3 Ce, 1 Zr and 2 Ti (Ti–N–Ti 121°).", "The magnetic order is undecided, since the lowest states are too close to rank with confidence."]}, "run_times": {"relaxation_and_ground_state": ["The learned potential PET-MAD, first guess at the structure, which DFT may not use (18 atoms): 8 s on 4 vCPUs (AMD EPYC).", "r²SCAN single point, 2 runs (18 atoms): 33 s (180 k-points, light settings) and 64 s (81 k-points, spin-polarised) on 4 vCPUs (Intel Xeon).", "r²SCAN single point, 17 runs (spin-polarised): from 11 s (18 atoms, 180 k-points, light settings) to 1.9 min (36 atoms, 80 k-points, light settings) on 16 vCPUs, summing to 14 min.", "r²SCAN relaxation (18 atoms, 180 k-points, spin-polarised, 7 steps): 2.5 min on 16 vCPUs (Intel Xeon).", "r²SCAN single point, 2 runs (36 atoms, 80 k-points, spin-polarised, light settings): 2.3 to 4.1 min each on 16 vCPUs.", "r²SCAN single point with band energies (36 atoms, 216 k-points, bands at 114 k-points, spin-polarised): 2.4 min on 16 vCPUs (Intel Xeon).", "Together these used 6.7 vCPU-hours."]}}